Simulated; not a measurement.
{"formula": "CsRb3Zn2Pb2", "space_group": "Pm", "property": "effective masses", "method": {"name": "r²SCAN without spin–orbit coupling or phonons, as the bare bands' conductivity masses, averaged over each edge's carriers at 300 K", "program": "The DFT code and BoltzTraP2 26.3.1", "known_error": "In our tests against HSE06 with spin–orbit coupling, r²SCAN's mean masses were 8% off for the electrons of 12 semiconductors and 13% off for the holes of nine, which were mostly too light."}, "notes": ["A carrier's mass is the harmonic mean over directions.", "The distance to the next band is the least at one k-point, among the states within 0.1 eV of the edge.", "A density-of-states mass gives the effective density of states at 300 K, and can lie under the conductivity mass where a band isn't parabolic.", "Spin–orbit coupling on its heavy atoms can change the masses markedly.", "Coordinates of k are in the reciprocal axes of the conventional cell.", "The remaining notes are on the crystal's structure and ground state.", "Without spin–orbit coupling, the gap in r²SCAN of a compound of Pb, Bi or Po can be far wider than the real one, as it is in PbTe and Bi₂Te₃."], "structure": {"cell": {"a": 6.959, "b": 6.887, "c": 7.394, "beta": 109.23}, "sites": [["Cs", "1a", 0, 0, 0], ["Rb", "1a", 0.3393, 0, 0.6741], ["Rb", "1b", 0.0487, 0.5, 0.335], ["Rb", "1b", 0.7073, 0.5, 0.6605], ["Zn", "2c", 0.5297, 0.2501, 0.1677], ["Pb", "1a", 0.7513, 0, 0.4246], ["Pb", "1b", 0.2957, 0.5, 0.9183]], "relaxed_in": "r²SCAN", "starting_structure": "a calculated one from the Open Quantum Materials Database"}, "values": {"electron_mass_mₑ": 0.27, "electron_masses_by_direction_mₑ": {"at 18° from a": 0.24, "along b": 0.26, "at 18° from the normal to the ab plane": 0.35}, "electron_density_of_states_mass_mₑ": 0.24, "effective_density_of_conduction_states_at_300_K_per_cm3": 3e+18, "conduction_bottom_at": "Γ", "distance_to_the_next_conduction_band_eV": 0.21, "hole_mass_mₑ": 1.6, "hole_masses_by_direction_mₑ": {"at 19° from c": 0.96, "along b": 1.9, "at 19° from the normal to the bc plane": 3.2}, "hole_density_of_states_mass_mₑ": 2.9, "effective_density_of_valence_states_at_300_K_per_cm3": 1.2e+20, "valence_top_at": "near k = (0.34, 0, −0.54)", "distance_to_the_next_valence_band_eV": 0.34}, "ground_state": {"method": "r²SCAN", "program": "dft", "energy_above_hull_meV_per_atom": 8, "magnetic_order": "none"}, "run_times": {"this_property": ["r²SCAN single point with band energies, 2 runs (8 atoms, 72 k-points): 24 s (bands at 1 k-point) and 39 s (bands at 52 k-points) on 4 vCPUs (Intel Xeon).", "r²SCAN single point with band energies, 5 runs (8 atoms, 72 k-points): from 9 s (bands at 80 k-points) to 34 s (bands at 320 k-points) on 16 vCPUs, summing to 2.0 min.", "BoltzTraP2, band interpolation and Boltzmann transport (8 atoms, 6 bands, 643 irreducible k-points): 28 s on 4 vCPUs (AMD EPYC).", "Together these used 38 vCPU-minutes."]}}